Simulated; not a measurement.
{"formula": "Ba3Sc4O9", "space_group": "R-3m", "property": "point defect", "of": {"defect": "Fe on Sc's site", "site": ["Sc", "6c", 0, 0, 0.2821]}, "method": {"name": "HSE06 supercell at one k-point, with the atoms held where r²SCAN left them after a search in PBEsol, and corrected for its size", "program": "VASP 6.6.1, with our DFT code for the band gap and the permittivities, and pydefect 0.10.1 for the correction", "known_error": "Twelve levels of V to Ni in five semiconductors, none an oxide or halide, lay 0.2 eV too near the valence band on average and up to 0.75."}, "notes": ["Where Fe has a partly filled d or f shell, its levels are less sure, since its structures and spins are r²SCAN's, and a hybrid too can misplace such a shell.", "Only the nearest neighbours are listed, so longer bonds may be left out.", "The remaining notes are on the crystal's structure and ground state.", "The gap in r²SCAN is typically 20 to 30% too narrow, by our tests."], "caution": "Some of these results are doubtful; see the notes after them.", "values": {"host_band_gap_eV": 4.95, "stable_charges": [2, 1, 0, -1], "transition_levels": [{"charges": "+2/+1", "above_valence_band_eV": 0.49, "below_conduction_band_eV": 4.47}, {"charges": "+1/0", "above_valence_band_eV": 0.58, "below_conduction_band_eV": 4.38}, {"charges": "0/-1", "above_valence_band_eV": 3.15, "below_conduction_band_eV": 1.8}]}, "structure": {"cell": {"a": 5.789, "c": 23.816}, "sites": [["Ba", "3a", 0, 0, 0], ["Ba", "6c", 0, 0, 0.4211], ["Sc", "6c", 0, 0, 0.1577], ["Sc", "6c", 0, 0, 0.2821], ["O", "9e", 0.5, 0, 0], ["O", "18h", 0.1614, 0.8386, 0.7769]], "relaxed_in": "r²SCAN", "starting_structure": "a calculated one, made by putting other elements into a structure from the Materials Project or the Crystallography Open Database and relaxing it with the learned potential PET-OMat"}, "ground_state": {"method": "r²SCAN", "program": "our DFT code", "energy_above_hull_meV_per_atom": 0, "magnetic_order": "none"}, "notes_on_the_results": {"notes": ["Charges from +3 to −3 were calculated, in a supercell of 64 atoms whose images lie 10.4 Å apart. There, at one mean-value k-point, away from Γ, VASP relaxed 34 defect structures with PBEsol, and then, with r²SCAN, the best at each charge that the defect held. A relaxation stops, often at its first step in the second functional, once it is predicted to gain under 4 meV more in the first or 8 meV in the second, and that gain is counted. One that runs out of steps may have up to 50 meV left. The size correction (after Kumagai and Oba) uses a static permittivity of 24 to 31 by axis. Of two sites it is on the one that is lowest at a charge of −1, by 1.23 eV in PBEsol. Its other charges were started only there, and on another site its levels may differ.", "VASP then ran HSE06 on five of the defect's structures and on the perfect cell, with the atoms held. Those are the states that were stable in r²SCAN or might become so, and the hybrid hasn't tested any other charge. The valence-band top is the perfect cell's highest level, moved by r²SCAN's step from its k-point to the true top, and the gap of 5.0 eV is HSE06's by our DFT code.", "As the Fermi level rises through the gap, the defect's charge goes from +2 to +1, then 0, then −1. (+2/+1) lies 0.49 eV above the valence-band top and 4.47 eV below the conduction-band bottom. (+1/0) lies 0.58 eV above the valence-band top and 4.38 eV below the conduction-band bottom. (0/−1) lies 3.15 eV above the valence-band top and 1.80 eV below the conduction-band bottom.", "Counting from the valence-band top, the study from r²SCAN's energies, in the same gap, has (+2/+1) at 1.15 eV; (+1/0) at 1.23 eV; (0/−1) at 3.42 eV; (−1/−2) at 4.78 eV. Not all of that study's levels are settled.", "At a charge of −1, with four unpaired electrons and 92% of the atoms' spin on one Fe, it has 6 O at 2.03 to 2.19 Å, where Sc had 6 O at 2.07 to 2.14 Å. At a charge of 0, with five unpaired electrons and 85% of the atoms' spin on one Fe, it has 6 O at 1.99 to 2.14 Å, where Sc had 6 O at 2.07 to 2.14 Å. At a charge of +1, with four unpaired electrons and 90% of the atoms' spin on one Fe, it has 6 O at 1.84 to 2.12 Å, where Sc had 6 O at 2.07 to 2.14 Å. At a charge of +2, with three unpaired electrons and 93% of the atoms' spin on one Fe, it has 6 O at 1.85 to 1.96 Å, where Sc had 6 O at 2.07 to 2.14 Å.", "In HSE06 some of the charge is in a band at a charge of −2, so that state is left out.", "These further numbers aren't settled. A state at a charge of −2 isn't counted, since some of the charge is in a band. If it is counted, then by HSE06's own states, at +2, +1, 0, −1 and −2, (−1/−2) lies 0.09 eV below the conduction-band bottom. The energy of so spread an electron depends on the cell. At its one k-point, the perfect crystal's lowest empty level lies 0.14 eV above the conduction-band bottom, and the electron gains up to 0.14 eV by exchange with itself.", "The charge +1 is stable by only 0.04 eV, which is within this method's error, so it may not be stable at all. HSE06 often makes so wide a gap too narrow, by a few tenths of an eV or, in the widest, by over 2 eV, so levels may lie further from one edge or both than is given, and one just inside the true gap may be missed."]}, "run_times": {"this_property": ["Our DFT code, r²SCAN single point (16 atoms, 49 k-points): 5 s on 4 vCPUs (AMD EPYC).", "Our DFT code, HSE06 single point with band energies (16 atoms, 25 k-points, bands at 4 k-points): 52 s on 16 vCPUs (AMD EPYC).", "Our DFT code, r²SCAN single point with band energies (16 atoms, 108 k-points, bands at 4 k-points): 9 s on 4 vCPUs (AMD EPYC).", "Our DFT code, r²SCAN DFPT Γ-point phonons, permittivity and Born charges with their ground state (16 atoms, 49 k-points, further k-points of its own for the field's response): 27 s on 16 vCPUs (AMD EPYC).", "pydefect, finite-size charge corrections, 39 runs: 2 to 3 s each on 4 vCPUs, summing to 89 s.", "Its runs, timed or not, include those on the perfect crystal, and the semilocal search for the defect's structures."]}}